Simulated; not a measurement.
{"formula": "Hg2SnGeAs4", "space_group": "I-4", "property": "relaxed structure and formation energy", "method": {"name": "r²SCAN+rVV10", "program": "our DFT code", "known_error": "On compounds with a large volume per atom in our tests, it missed measured formation enthalpies by 0.06 eV per atom and volumes by 1.7% on average. Its competing phases and elements may have used any of our builds. Put on one zero, their energies agreed within 0.13 meV per atom in nine of ten, but about one magnetic run in fifty ended in another state."}, "notes": ["A learned potential took the relaxation's first steps, and DFT finished it. No distortion of lower symmetry was looked for, except any that an order of spins or orbitals brings, so the crystal may be unstable against one.", "The values with spin–orbit coupling rest on a further run, with no atom moved. All the others leave it out. In our tests on six compounds, our DFT code and VASP differed by 0.01 eV per atom on average in the coupling's effect on the formation energy.", "The hull is built from a list of measured and predicted phases of these elements, in the same method. Most of those were relaxed by a learned potential and then loosely by DFT, which in a few left the potential's cell as it was.", "A label such as Hg1 counts that element's sites, in the structure's order.", "Our list of phases has no other structure of this formula, so none was compared."], "caution": "Some of these results are doubtful; see the notes after them.", "values": {"formation_energy_eV_per_atom": -0.011, "energy_above_hull_meV_per_atom": 38, "cohesive_energy_eV_per_atom": 2.67, "band_gap_eV": 0.0, "states_at_fermi_level_per_eV_per_atom": 0.004, "unenhanced_sommerfeld_coefficient_mJ_per_K2_per_mol_of_atoms": 0.009, "density_g_per_cm3": 6.98, "volume_Å3_per_atom": 26.54, "magnetic_order": "none", "formation_energy_with_spin_orbit_eV_per_atom": -0.026, "band_gap_with_spin_orbit_eV": 0.0, "states_at_fermi_level_with_spin_orbit_per_eV_per_atom": 0.004, "dimensions_of_bonding": 3, "is_polar": false, "nearest_neighbours_Å": {"Ge–As": 2.45, "Sn–As": 2.62, "Hg–As": 2.63}, "neighbours": {"Hg1": "4 As at 2.63 Å [HgAs₄ tetrahedron]", "Hg2": "4 As at 2.65 Å [HgAs₄ tetrahedron, angles 106 to 117°]", "Sn": "4 As at 2.62 Å [SnAs₄ tetrahedron]", "Ge": "4 As at 2.45 Å [GeAs₄ tetrahedron]", "As": "1 Ge at 2.45 Å, 1 Sn at 2.62 Å and 2 Hg at 2.63 and 2.65 Å"}, "lowest_mixture_of_other_formulas": [{"formula": "GeAs2", "space_group": "Pbam", "share_of_atoms": 0.375, "formation_energy_eV_per_atom": -0.059, "structure_is_from": "the Materials Project"}, {"formula": "SnAs3", "space_group": "R-3m", "share_of_atoms": 0.25, "formation_energy_eV_per_atom": -0.059, "structure_is_by_analogy": true}, {"formula": "Hg", "share_of_atoms": 0.25}, {"formula": "SnAs", "space_group": "I4mm", "share_of_atoms": 0.125, "formation_energy_eV_per_atom": -0.094, "structure_is_by_analogy": true}], "energy_above_that_mixture_meV_per_atom": 38}, "structure": {"cell": {"a": 6.03, "c": 11.676}, "sites": [["Hg", "2a", 0, 0, 0], ["Hg", "2c", 0, 0.5, 0.25], ["Sn", "2b", 0, 0, 0.5], ["Ge", "2d", 0, 0.5, 0.75], ["As", "8g", 0.235, 0.2639, 0.6306]], "relaxed_in": "r²SCAN+rVV10", "before_relaxation": {"source": "a calculated one from the Open Quantum Materials Database", "space_group": "I-4", "cell": {"a": 6.162, "c": 11.838}, "sites": [["Hg", "2a", 0, 0, 0], ["Hg", "2c", 0, 0.5, 0.25], ["Sn", "2b", 0, 0, 0.5], ["Ge", "2d", 0, 0.5, 0.75], ["As", "8g", 0.2345, 0.2636, 0.6305]]}}, "notes_on_the_results": {"notes": ["The states at the Fermi level are averaged over about 0.1 eV. The mesh of k-points doesn't resolve so few, so they and the Sommerfeld coefficient are only rough.", "Through its 4 As, each Hg shares corners with 4 Hg (Hg–As–Hg 105°), 4 Sn and 4 Ge. Through its 4 As, Sn shares corners with 8 Hg and 4 Ge. Through its 4 As, Ge shares corners with 8 Hg and 4 Sn.", "The formation energy is relative to solid Hg, grey Sn, diamond Ge and grey As.", "No moments survive from a start with parallel spins.", "Any gap is under 0.05 eV, as the valence and conduction bands touch or nearly do. They are at most 0.03 eV apart.", "With spin–orbit coupling any gap is at most 0.05 eV.", "Its bands, in r²SCAN+rVV10, touch or overlap only slightly, and that functional can close a real gap."]}, "run_times": {"relaxation_and_ground_state": ["The learned potential PET-MAD, first guess at the structure, which DFT may not use (8 atoms): 12 s on 4 vCPUs (Intel Xeon).", "Our DFT code, r²SCAN+rVV10 single point, 5 runs (8 atoms): from 7 s (4×4×4 k-mesh, light settings) to 18 s (6×6×6 k-mesh) on 4 vCPUs (AMD EPYC), summing to 66 s.", "Our DFT code, r²SCAN+rVV10 relaxation (8 atoms, 5×5×5 k-mesh, 5 steps): 9 s on 16 vCPUs (AMD EPYC).", "Our DFT code, r²SCAN+rVV10 single point with band energies, 2 runs (8 atoms, 5×5×5 k-mesh): 8 s (bands at 97 k-points) and 25 s (bands at 477 k-points) on 16 vCPUs (AMD EPYC).", "Our DFT code, r²SCAN+rVV10 single point with band energies, 3 runs (8 atoms, 5×5×5 k-mesh): from 12 s (bands at 27 k-points) to 17 s (bands at 45 k-points) on 4 vCPUs (AMD EPYC), summing to 44 s.", "Our DFT code, r²SCAN+rVV10 single point with density of states (8 atoms, 5×5×5 k-mesh, 10×10×10 k-mesh for the density of states): 15 s on 16 vCPUs (AMD EPYC).", "Our DFT code, r²SCAN+rVV10+SOC single point with density of states (8 atoms, 5×5×5 k-mesh, 10×10×10 k-mesh for the density of states): 93 s on 16 vCPUs (AMD EPYC).", "Our DFT code, r²SCAN+rVV10+SOC single point with band energies (8 atoms, 5×5×5 k-mesh, bands at 11 k-points): 14 s on 16 vCPUs (AMD EPYC).", "Together these used 52 vCPU-minutes."]}}